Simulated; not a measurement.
{"property": "core-level binding energies and their shifts (XPS)", "surface": "bare MgO(100)", "species": "Ti(OiPr)4 (tetraisopropoxotitanium), adsorbed whole. Its Ti is bonded to 1 O of the surface; 4 of its O are each bonded to 1 Mg of the surface.", "structure_from": "r²SCAN+rVV10 in our DFT code relaxed it, after a search with a learned potential. It's the lowest structure found in which the adsorbate stays whole, and its reactions, which may lead lower, weren't searched for. In that functional it lies at -2.56 eV from the clean slab and the free adsorbate.", "series": ["Core levels after adsorption of compounds of Ti on bare MgO(100), changing the ligands", "Core levels after adsorption of Ti(OiPr)4 on bare oxides, changing the oxide"], "slab": "The slab was cut from the bulk crystal, with 3 planes, of which the lowest is held. Its back is bare and relaxed. Its pattern was then repeated in a wider cell. Here its cell has 60 Mg, 64 O, Ti, 12 C and 28 H in all, on 1.76 nm², which makes 0.57 of the added species per nm².", "definition": "A binding energy is the energy that takes one electron out of that atom's core shell, with the other electrons relaxed and the nuclei held, as in the main line of an X-ray photoelectron spectrum (XPS). It counts from the clean face's vacuum level, with the substrate's own lines held where they are on the clean face, as spectra are aligned in practice. A measured spectrum counts from the sample's Fermi level, and so lies several eV lower, so it's the distances between the lines here, the substrate's included, that compare with one. A shift is this line less the other, so that a positive one is a higher binding energy. Its initial-state part is the change in the depth of the shell's Kohn–Sham level without a hole, and its final-state part is the rest, which is negative where the hole is better screened. Satellites, multiplets and vibrations are left out.", "method": "Plane-wave PAW DFT in VASP 6.6.1, in r²SCAN, HSE06 and PBEsol, all on that one structure, with a cutoff of 450 eV, real-space projectors, Gaussian smearing of 0.05 eV, the Γ point, and the Coulomb kernel cut off across the vacuum. The PAW files are Mg_GW, O, Ti_sv, C and H. Each energy is the difference of two self-consistent total energies, with and without the hole (ΔSCF). The hole is spherical and has no spin, and the rest of the core is frozen. The runs have no spin. The electron leaves the slab. Our own classical correction turns the thin slab, with a hole in every cell, into a thick solid with one hole. It treats the hole as a charge in a layered dielectric (after Komsa and Pasquarello, Phys. Rev. Lett. 110, 095505, 2013), whose permittivity is the slab's own answer to a field in r²SCAN. With a hole the bands' fillings are held, with few or no empty bands, so VASP's warnings of too few bands and of their order are expected. The energy is minimised until a step gains under 3 meV, or for at most 16 steps (twice, if those still gain over 30), in PBEsol from the ground state's orbitals, and then in each other functional from the last one's. That aims at the state which grows out of the ground state, though where the hole pulls an empty level down, electrons can drift into it. Charges are Bader's, from critic2, and count the hole's own. They're only a rough guide to a shift, since a hole makes its atom's basin swell, and the border between two atoms of one element moves easily. So a species' gain of Bader electrons overstates what the hole draws from the slab, most of all where its atom is bonded to the surface. A bond here is a distance within about 0.4 Å of the sum of two covalent radii.", "scale": "The calculation gives only differences, so each functional is made to match one measured line of each element, which no shift depends on: Ti 2p3/2 at 453.8 eV from the Fermi level in titanium (as given by the X-Ray Data Booklet), with HSE06 made to match r²SCAN on TiCl4 gas instead; O 1s at 539.9 eV in H2O gas (as given by Ozaki et al., 2016); C 1s at 290.84 eV in CH4 gas (as given by Wang and Chong, 2025); Mg 2p3/2 at 49.5 eV from the Fermi level in magnesium (as given by the X-Ray Data Booklet), with HSE06 made to match r²SCAN on MgCp2 gas instead. ", "known_errors": "Our lab check was on OH, water and small molecules on oxides, half of them on TiO₂. r²SCAN missed 14 measured shifts between two lines of one element in one sample by 0.30 eV on average, or 11% of their mean size (HSE06 by 0.31 eV and PBEsol by 0.29 eV), and by 1.1 at most, and had the right sign in 14 of the 14 of 0.2 eV or more. It missed 4 distances between lines of unlike elements by 0.34 eV on average, or 0.16% (HSE06 by 0.26 eV and PBEsol by 0.53 eV), and by 0.5 at most. That met our own marks. It had no case like this one, with such a species on this sort of substrate, so these values' errors may be larger. A transition metal's own line in a compound is less sure: r²SCAN missed 6 measured shifts of Ti, Cr, Fe and Co between gases by 0.45 eV on average, or 18% (HSE06 by 0.30 eV). The scale of Ti and Mg is set in a metallic crystal, and carries over to other materials less well. On such scales r²SCAN's binding energies of gases were off from measurements by -0.1 to +0.1 eV for Sn, -1.2 to -0.3 eV for Ti, -1.1 to -0.3 eV for Cr, +0.3 to +0.4 eV for Fe and +0.2 to +0.9 eV for Co (at most 0.3%), and no other element was tested. A distance between such a line and another element's has that error too, and shifts between like compounds should be surer. On the molecules by which we chose the PAW files, r²SCAN's shifts differed on average from those of all-electron PySCF, whose whole core relaxes, by 0.09 eV for Ti (3%; 3 molecules; 0.10 eV in the final-state part alone), 0.03 eV for O (2%; 8 molecules; 0.05 eV in the final-state part alone), 0.05 eV for C (1%; 10 molecules; 0.03 eV in the final-state part alone) and 0.29 eV for Mg (12%; 4 molecules; 0.07 eV in the final-state part alone). In tests on a few insulators and semiconductors, a line moved by 0.03 eV on average and 0.16 at most with the holes twice as far apart, at the same coverage (21 holes, in PBEsol); by 0.03 eV on average and 0.10 at most with a thicker slab (9 holes, in PBEsol); by 0.01 eV on average and 0.08 at most with a finer k-mesh (15 holes, in PBEsol); by 0.03 eV on average and 0.13 at most with a cutoff of 600 eV and exact projectors (9 holes, in r²SCAN). Between our thin slabs of one compound, the distance of the substrate's own lines from each other varies by up to about 0.4 eV (0.7 in SrTiO₃). No shift of a surface species from a free molecule was checked against measurements, and such a one also has the error of the face's vacuum level. The lines are for this coverage, and include the field of the species in the other cells. In three PBEsol tests outside metals, a quarter of the coverage moved a line by 0.14 to 0.37 eV, or 14 to 27% of the species' change to the vacuum level. A line also depends on its structure: bonds 0.02 Å shorter moved one molecule's Hf 4f by 0.22 eV.", "substrate": {"about": "Its own lines are of a hole on one atom near the clean slab's middle, which is only 2 Å under its outermost atoms, moved by their initial-state shifts to the mean of that element's atoms there.", "binding_energy_eV": {"Mg 2p3/2": {"r²SCAN": 53.14, "HSE06": 53.14, "PBEsol": 53.01}, "O 1s": {"r²SCAN": 533.87, "HSE06": 533.69, "PBEsol": 534.04}}, "electronic_permittivity_in_the_slab's_middle_in_r²SCAN": 3.1, "change_of_the_vacuum_level_from_the_clean_face's_in_r²SCAN_eV": -0.21}, "lines": [{"line": "Ti 2p3/2", "atom": "Ti1", "which_is": "Ti in Ti(OiPr)4, bonded to 4 O, and to O of the surface", "atoms_like_it_with_itself": 1, "bond_lengths_ang": {"O": [1.91, 1.91, 1.92, 1.92], "surface O": [1.83]}, "height_over_the_clean_face's_outermost_heavy_atom_ang": 2.1, "doubt": "Its energy was slow to settle, probably as electrons drifted into a level that the hole pulls down. So every functional's value may include some or all of that transfer, and a measured line may be split, or lie higher. ", "binding_energy_eV": {"r²SCAN": 461.8, "HSE06": 462.05, "PBEsol": 461.43}, "shifts": [{"from": "free Ti(OiPr)4's Ti bonded to 4 O", "eV": {"r²SCAN": -0.5, "HSE06": -0.42, "PBEsol": -0.55}, "initial-state_part_in_r²SCAN_eV": 0.71, "final-state_part_in_r²SCAN_eV": -1.21}], "in_r²SCAN": {"bader_charge_without_and_with_the_hole_e": [2.24, 1.99], "species'_gain_of_bader_electrons_with_the_hole": 0.41, "correction_for_the_hole's_images_already_included_eV": 1.87}}, {"line": "O 1s", "atom": "O2", "which_is": "O in Ti(OiPr)4, bonded to C and Ti, and to Mg of the surface", "atoms_like_it_with_itself": 4, "bond_lengths_ang": {"C": [1.42], "Ti": [1.92], "surface Mg": [2.25]}, "height_over_the_clean_face's_outermost_heavy_atom_ang": 2.3, "binding_energy_eV": {"r²SCAN": 535.47, "HSE06": 535.44, "PBEsol": 535.56}, "shifts": [{"from": "the substrate's own line", "eV": {"r²SCAN": 1.6, "HSE06": 1.74, "PBEsol": 1.53}, "initial-state_part_in_r²SCAN_eV": 1.81, "final-state_part_in_r²SCAN_eV": -0.21}, {"from": "free Ti(OiPr)4's O bonded to C and Ti", "eV": {"r²SCAN": -0.85, "HSE06": -0.9, "PBEsol": -0.87}, "initial-state_part_in_r²SCAN_eV": -0.07, "final-state_part_in_r²SCAN_eV": -0.78}], "in_r²SCAN": {"bader_charge_without_and_with_the_hole_e": [-1.22, -0.74], "species'_gain_of_bader_electrons_with_the_hole": 0.16, "range_of_the_like_atoms'_initial-state_shifts_from_this_one_eV": [0.0, 0.09], "correction_for_the_hole's_images_already_included_eV": 1.92}}, {"line": "C 1s", "atom": "C3", "which_is": "C in Ti(OiPr)4, bonded to H, O and 2 C", "atoms_like_it_with_itself": 4, "bond_lengths_ang": {"H": [1.1], "O": [1.42], "C": [1.52, 1.52]}, "height_over_the_clean_face's_outermost_heavy_atom_ang": 3.1, "binding_energy_eV": {"r²SCAN": 290.79, "HSE06": 290.83, "PBEsol": 290.78}, "shifts": [{"from": "free Ti(OiPr)4's C bonded to H, O and 2 C", "eV": {"r²SCAN": -0.96, "HSE06": -1.0, "PBEsol": -1.0}, "initial-state_part_in_r²SCAN_eV": -0.1, "final-state_part_in_r²SCAN_eV": -0.86}], "in_r²SCAN": {"bader_charge_without_and_with_the_hole_e": [0.6, -0.54], "species'_gain_of_bader_electrons_with_the_hole": 0.14, "range_of_the_like_atoms'_initial-state_shifts_from_this_one_eV": [0.0, 0.22], "correction_for_the_hole's_images_already_included_eV": 1.97}}, {"line": "C 1s", "atom": "C4", "which_is": "C in Ti(OiPr)4, bonded to 3 H and C", "atoms_like_it_with_itself": 8, "bond_lengths_ang": {"H": [1.09, 1.09, 1.09], "C": [1.52]}, "height_over_the_clean_face's_outermost_heavy_atom_ang": 4.0, "binding_energy_eV": {"r²SCAN": 289.43, "HSE06": 289.43, "PBEsol": 289.41}, "shifts": [{"from": "free Ti(OiPr)4's C bonded to 3 H and C", "eV": {"r²SCAN": -0.72, "HSE06": -0.74, "PBEsol": -0.76}, "initial-state_part_in_r²SCAN_eV": 0.05, "final-state_part_in_r²SCAN_eV": -0.77}], "in_r²SCAN": {"bader_charge_without_and_with_the_hole_e": [0.09, -1.11], "species'_gain_of_bader_electrons_with_the_hole": 0.13, "range_of_the_like_atoms'_initial-state_shifts_from_this_one_eV": [-0.09, 0.12], "correction_for_the_hole's_images_already_included_eV": 2.04}}, {"line": "Mg 2p3/2", "atom": "Mg5", "which_is": "surface Mg bonded to 5 O, and to O of the species", "atoms_like_it_with_itself": 4, "bond_lengths_ang": {"O": [2.01, 2.13, 2.13, 2.17, 2.24], "species O": [2.19]}, "height_over_the_clean_face's_outermost_heavy_atom_ang": 0.1, "binding_energy_eV": {"r²SCAN": 53.75, "HSE06": 53.81, "PBEsol": 53.6}, "shifts": [{"from": "the substrate's own line", "eV": {"r²SCAN": 0.61, "HSE06": 0.66, "PBEsol": 0.59}, "initial-state_part_in_r²SCAN_eV": 0.52, "final-state_part_in_r²SCAN_eV": 0.09}], "in_r²SCAN": {"bader_charge_without_and_with_the_hole_e": [1.68, 2.29], "range_of_the_like_atoms'_initial-state_shifts_from_this_one_eV": [0.0, 0.08], "correction_for_the_hole's_images_already_included_eV": 1.74}}, {"line": "O 1s", "atom": "O6", "which_is": "surface O bonded to 5 Mg, and to Ti of the species", "atoms_like_it_with_itself": 1, "bond_lengths_ang": {"Mg": [2.24, 2.24, 2.25, 2.25, 2.36], "species Ti": [1.83]}, "height_over_the_clean_face's_outermost_heavy_atom_ang": 0.2, "binding_energy_eV": {"r²SCAN": 535.24, "HSE06": 535.18, "PBEsol": 535.31}, "shifts": [{"from": "the substrate's own line", "eV": {"r²SCAN": 1.37, "HSE06": 1.48, "PBEsol": 1.27}, "initial-state_part_in_r²SCAN_eV": 2.01, "final-state_part_in_r²SCAN_eV": -0.64}], "in_r²SCAN": {"bader_charge_without_and_with_the_hole_e": [-1.41, -0.86], "correction_for_the_hole's_images_already_included_eV": 1.81}}], "agreement_of_the_functionals": {"shifts_whose_sign_they_agree_on": 7, "shifts_whose_sign_they_disagree_on": 0, "their_mean_span": "0.11 eV, or 11% of the shifts' mean size"}, "clean_face's_top_atoms'_binding_energies_in_r²SCAN_eV": ["O bonded to 5 Mg, 0.0 Å deep: 533.71", "Mg bonded to 5 O, 0.0 Å deep: 53.87"], "structure": {"about": "In Å, with z along the outward normal. The atoms with lines are numbered, and the rest of the species and the slab's nearest atoms follow.", "cell_ang": [[13.266, 0.0, 0.0], [0.0, 13.266, 0.0], [0.0, 0.0, 20.0]], "atoms": ["Ti1 0.00 0.00 0.00", "O2 -1.76 0.71 0.28", "C3 -2.13 1.82 1.10", "C4 -2.35 -1.89 2.00", "Mg5 -0.70 -2.12 -1.97", "O6 0.00 0.00 -1.83", "C -3.64 1.98 1.12", "C -1.61 1.63 2.51", "H -4.04 2.03 0.10", "H -4.11 1.13 1.61", "H -3.92 2.89 1.66", "H -1.67 2.72 0.66", "H -2.11 0.79 3.00", "H -0.53 1.45 2.52", "H -1.79 2.53 3.11", "C -0.99 -3.89 1.30", "C -1.65 -2.59 0.85", "O -0.71 -1.77 0.19", "H -0.52 -4.39 0.45", "H -0.23 -3.69 2.06", "H -1.74 -4.57 1.72", "H -2.43 -2.85 0.11", "H -2.84 -0.99 1.64", "H -3.09 -2.55 2.44", "H -1.63 -1.61 2.78", "C 1.61 -1.64 2.51", "C 2.13 -1.82 1.09", "C 3.64 -1.98 1.11", "O 1.76 -0.71 0.28", "H 1.80 -2.53 3.11", "H 2.11 -0.80 3.00", "H 0.54 -1.45 2.52", "H 1.67 -2.72 0.66", "H 4.11 -1.12 1.61", "H 4.04 -2.03 0.10", "H 3.92 -2.89 1.66", "C 2.35 1.89 2.00", "C 1.65 2.59 0.85", "C 0.99 3.89 1.30", "O 0.71 1.77 0.19", "H 3.09 2.55 2.44", "H 2.84 0.99 1.64", "H 1.63 1.61 2.78", "H 2.43 2.85 0.11", "H 1.74 4.57 1.71", "H 0.52 4.39 0.44", "H 0.24 3.70 2.06", "O -1.34 -4.02 -2.08", "O -2.68 -1.33 -2.07", "O 1.34 -2.68 -2.07", "O -0.66 -1.97 -4.13", "Mg 0.70 2.12 -1.97", "Mg -2.13 0.71 -1.94", "Mg 2.13 -0.71 -1.94", "O -4.03 1.35 -2.09", "O 4.03 -1.35 -2.09", "Mg 0.00 0.00 -4.19", "Mg -3.34 -3.32 -2.12", "Mg 3.34 3.32 -2.12", "Mg 3.33 -3.35 -2.12", "O 2.68 1.33 -2.07", "Mg -3.33 3.35 -2.12", "O 1.34 4.02 -2.08", "O -1.34 2.68 -2.07", "Mg -0.68 4.66 -2.11", "Mg 0.67 -4.66 -2.11", "Mg 5.98 -2.00 -2.11", "Mg -5.98 2.00 -2.11", "Mg -1.33 -3.98 -4.18", "Mg -2.64 -1.32 -4.15", "Mg 1.32 -2.64 -4.15"]}, "run_times": ["the ground state of a slab in VASP, in PBEsol and then r²SCAN and then HSE06, with its answer to a field (165 atoms): 2,483 s on 16 vCPUs (AMD EPYC).", "a core hole of a slab in VASP, in PBEsol and then r²SCAN and then HSE06, 6 runs (165 atoms): 709 to 906 s each on 16 vCPUs (AMD EPYC)."]}